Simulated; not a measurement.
{"formula": "V2MoSiO6", "space_group": "P1", "property": "Bader charges", "method": {"name": "r²SCAN+U (U = 1 eV on V and 2.7 eV on Mo), with Bader's analysis of the density", "program": "our DFT code", "known_error": "In our tests on over 100 crystals, our DFT code's and VASP's mean charges of an element differed by 0.01 e in the median, and by about 0.3 e at most, in perchlorates, where our DFT code's match a calculation with all the electrons."}, "notes": ["Sites are numbered by element in the order of the structure's list, and are given only where an element's atoms differ by 0.05 e or more.", "A Bader charge is not an oxidation state: in a salt it's usually smaller, and in an alloy it also counts how the atoms share the space.", "Our own script averages the atoms' charges, and gives any maximum of the density on a bond between two like atoms of a non-metal or metalloid to those atoms.", "The remaining notes are on the crystal's structure and ground state.", "In r²SCAN+U, our DFT code puts Mo₂O₃, of which our lists have no measured sample, 0.2 eV per Mo below a mixture of Mo and MoO₂, with the metal at its fitted energy. VASP, whose U acts on other orbitals, puts it 0.1 eV above. So the energy of a reaction in which trivalent Mo changes its valence is unsure by a few tenths of an eV per Mo, which can bear on the energy above the hull.", "The gap in r²SCAN+U may be too narrow, but a U on Mo or W can also open a gap in a crystal that is really a metal.", "r²SCAN+U can choose the wrong magnetic order, or give one to a crystal that really has none."], "caution": "The crystal's structure or ground state is in some doubt; see the notes after the results.", "structure": {"cell": {"a": 4.942, "b": 4.96, "c": 5.446, "alpha": 90.57, "beta": 116.69, "gamma": 118.88}, "sites": [["V", "1a", 0, 0, 0], ["V", "1a", 0.0035, 0.5105, 0.5127], ["Mo", "1a", 0.3901, 0.6945, 0.0889], ["Si", "1a", 0.3893, 0.1927, 0.5858], ["O", "1a", 0.2149, 0.3947, 0.3304], ["O", "1a", 0.2258, 0.286, 0.7771], ["O", "1a", 0.4897, 0.9409, 0.7787], ["O", "1a", 0.5035, 0.1057, 0.3319], ["O", "1a", 0.8311, 0.5415, 0.7751], ["O", "1a", 0.9332, 0.8231, 0.3318]], "relaxed_in": "r²SCAN+U (U = 1 eV on V and 2.7 eV on Mo)", "starting_structure": "a calculated one from the Alexandria database"}, "values": {"mean_charges_e": {"V": 1.75, "Mo": 1.87, "Si": 3.31, "O": -1.45}, "charges_of_unlike_sites_e": {"V1": 1.59, "V2": 1.91, "O1": -1.42, "O2": -1.48, "O3": -1.48, "O4": -1.44, "O5": -1.46, "O6": -1.41}, "mean_basin_volumes_Å3": {"V": 8.6, "Mo": 12.2, "Si": 2.6, "O": 11.3}}, "ground_state": {"method": "r²SCAN+U", "program": "our DFT code", "energy_above_hull_meV_per_atom": 107, "magnetic_order": "ferrimagnetic"}, "notes_on_the_results": {"notes": ["The remaining notes are on the crystal's structure and ground state.", "The lowest calculated mixture of competing phases rests on the fitted energy of Mo, with which that metal's compounds are usually off by 0.1 eV for each of its atoms, and seldom by over 0.3. Alloys and other metal-rich compounds of Mo are left out in r²SCAN+U, and one of them might lower the mixture."]}, "run_times": {"this_property": ["Our DFT code, r²SCAN+U single point with Bader charges (10 atoms, 448 k-points, spin-polarised): 62 s on 16 vCPUs (AMD EPYC)."]}}